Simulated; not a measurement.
{"formula": "SrAuF6", "space_group": "P-1", "property": "relaxed structure and formation energy", "method": {"name": "r²SCAN", "program": "our DFT code", "known_error": "On oxides and halides in our tests, it missed measured formation enthalpies by 0.07 eV per atom and volumes by 1% on average. Its competing phases and elements may have used any of our builds. Put on one zero, their energies agreed within 0.13 meV per atom in nine of ten, but about one magnetic run in fifty ended in another state."}, "notes": ["The values with spin–orbit coupling rest on a further run, with no atom moved and the spins started along c. All the others leave it out. In our tests on six compounds, our DFT code and VASP differed by 0.01 eV per atom on average in the coupling's effect on the formation energy.", "The hull is built from a list of measured and predicted phases of these elements, in the same method. Most of those were relaxed by a learned potential and then loosely by DFT, which in a few left the potential's cell as it was.", "In our tests the cohesive energies of 22 transition metals missed by 0.4 eV per atom on average, and a compound carries its elements' errors in proportion.", "A label such as F1 counts that element's sites, in the structure's order.", "The formation energy is relative to fcc Sr (ferromagnetic in r²SCAN, unlike the real metal; the moments lower that metal by about 8 meV per Sr atom), fcc Au and F₂ molecules.", "Our list of phases has no other structure of this formula, so none was compared.", "Its gap is called direct or indirect in the zone of the magnetic cell, which is twice as large as the crystal's primitive cell and folds its bands.", "r²SCAN can choose the wrong magnetic order, or give one to a crystal that really has none."], "caution": "Some of these results are doubtful; see the notes after them.", "values": {"formation_energy_eV_per_atom": -2.275, "energy_above_hull_meV_per_atom": 26, "cohesive_energy_eV_per_atom": 3.59, "band_gap_eV": 1.21, "gap_is_direct": false, "least_direct_gap_eV": 1.25, "density_g_per_cm3": 6.24, "volume_Å3_per_atom": 13.26, "magnetic_order": "antiferromagnetic", "kind_of_order_is_decided_in_this_method": true, "net_moment_μB_per_formula_unit": 0.0, "formation_energy_with_spin_orbit_eV_per_atom": -2.299, "band_gap_with_spin_orbit_eV": 1.15, "dimensions_of_bonding": 3, "is_polar": false, "nearest_neighbours_Å": {"Au–F": 1.94, "Sr–F": 2.56}, "neighbours": {"Sr": "12 F at 2.56 to 2.88 Å [SrF₁₂ cuboctahedron]", "Au": "6 F (4 at 1.94 and 2 at 2.16 Å)", "F1": "1 Au at 1.94 Å and 2 Sr at 2.68 and 2.88 Å", "F2": "1 Au at 1.94 Å and 2 Sr at 2.74 and 2.85 Å", "F3": "1 Au at 2.16 Å and 2 Sr at 2.56 and 2.60 Å"}, "shortest_distances_of_other_pairs_Å": {"Sr–Au": 3.58}, "lowest_mixture_of_other_formulas": [{"formula": "SrAu2F12", "space_group": "P-4m2", "share_of_atoms": 0.469, "formation_energy_eV_per_atom": -1.684, "structure_is_by_analogy": true}, {"formula": "SrAu2F8", "space_group": "I-4", "share_of_atoms": 0.344, "formation_energy_eV_per_atom": -2.085, "structure_is_by_analogy": true}, {"formula": "SrF2", "space_group": "Fm-3m", "share_of_atoms": 0.188, "formation_energy_eV_per_atom": -4.24, "structure_is_from": "the Materials Project"}], "energy_above_that_mixture_meV_per_atom": 26}, "structure": {"cell": {"a": 4.472, "b": 4.907, "c": 6.113, "alpha": 99.79, "beta": 126.64, "gamma": 83.08}, "sites": [["Sr", "1a", 0, 0, 0], ["Au", "1g", 0, 0.5, 0.5], ["F", "2i", 0.1182, 0.5643, 0.2559], ["F", "2i", 0.2822, 0.1548, 0.5415], ["F", "2i", 0.4178, 0.7561, 0.8646]], "relaxed_in": "r²SCAN", "before_relaxation": {"source": "a calculated one from the Open Quantum Materials Database", "space_group": "P-1", "cell": {"a": 4.274, "b": 4.989, "c": 5.643, "alpha": 96.82, "beta": 112.13, "gamma": 98.44}, "sites": [["Sr", "1a", 0, 0, 0], ["Au", "1g", 0, 0.5, 0.5], ["F", "2i", 0.1347, 0.6172, 0.2282], ["F", "2i", 0.2367, 0.1925, 0.4856], ["F", "2i", 0.3933, 0.7819, 0.8434]]}}, "notes_on_the_results": {"notes": ["DFT reaches this structure both by itself and after a learned potential has taken the relaxation's first steps. No distortion of lower symmetry was looked for, except any that an order of spins or orbitals brings, so the crystal may be unstable against one.", "The crystal's relaxation moved far from the starting structure.", "Through its 12 F, Sr shares faces with 2 Au, edges with 6 Sr, and corners with 6 Au. Through its 6 F, Au shares faces with 2 Sr, and corners with 6 Sr.", "Without a U, the gap in r²SCAN of a compound with moments on an open d shell can be several times too narrow."]}, "run_times": {"relaxation_and_ground_state": ["The learned potential PET-MAD, first guess at the structure, which DFT may not use (8 atoms): 12 s on 4 vCPUs (AMD EPYC).", "Our DFT code, r²SCAN single point, 8 runs (8 atoms): from 7 s (120 k-points, light settings) to 13 s (96 k-points, spin-polarised) on 4 vCPUs (AMD EPYC), summing to 80 s.", "Our DFT code, r²SCAN single point, 18 runs (spin-polarised): from 6 s (16 atoms, 60 k-points, light settings) to 20 s (16 atoms, 192 k-points) on 16 vCPUs (AMD EPYC), summing to 3.0 min.", "Our DFT code, r²SCAN relaxation, 4 runs (8 atoms, spin-polarised): from 7 s (96 k-points, 2 steps) to 21 s (168 k-points, 12 steps) on 16 vCPUs (AMD EPYC), summing to 52 s.", "Our DFT code, r²SCAN single point with band energies, 4 runs (16 atoms, spin-polarised): from 9 s (30 k-points, bands at 16 k-points) to 50 s (192 k-points, bands at 170 k-points) on 16 vCPUs (AMD EPYC), summing to 1.9 min.", "Our DFT code, r²SCAN+SOC single point with band energies (16 atoms, 30 k-points, bands at 16 k-points): 73 s on 16 vCPUs (AMD EPYC).", "Together these used 1.9 vCPU-hours."]}}